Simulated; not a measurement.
{"material": "Fd-3m LiZn(110) on P6/mmm TaB₂(10-11)", "family": "joints between two conductors", "design": {"substrate": "TaB2", "film": "LiZn", "fit": 1}, "method": "One abrupt interface between two stoichiometric slabs in vacuum, at 0 K, with the film strained to the substrate. Indices are on the axes of each space group's standard setting. Each crystal was relaxed beforehand in r²SCAN+rVV10 in VASP. The learned potential PET-MAD ranked its faces and endings, and with D3 chose the arrangement, and but for magnetic metals and some other magnets set the film's thinning and inner displacements and each slab's far face, which DFT holds as they are. r²SCAN+rVV10 in our DFT code (PAW, 480 eV, dipole correction) relaxed up to 6 Å on each side of the interface, and the same atoms of each slab alone, for up to three pairs of endings. The values are those of the pair with the highest work of separation less the cost of its two cuts, which is the potential's less what the bare slabs gain in DFT.", "check_against_measurements": {"summary": "The works were compared with published values for 30 pairs. The 6 pairs of solid elements, whose values rest on estimated surface energies, were 0.27 J/m² off (root mean square), but the 24 of a metal on a carbide, nitride or boride, mostly measured as liquid drops and then raised by 28% (the median by which the solid metals' calculated surface energies exceed their liquids' measured surface tensions), were 1.3 J/m² too high on average, and their differences hardly beat predicting none (1.15 against 1.26 J/m²). The work functions of 41 faces, nearly all of elements, were 0.31 eV off, and 0.11 eV too low on average. Works between other compounds, and the distance, are unchecked. About a fifth of the library was added after this comparison: most of its magnets, ordered alloys and semimetals, every crystal of over 24 atoms, and those with Pr, Nd or a noble gas.", "properties": {"work of separation": {"bar": "missed, with an error in a change of 1.18 J/m², against a bar of 0.45 and 1.44 for predicting no change", "least_change_taken_as_resolved": "1.45 J/m²"}, "contact potential": {"bar": "missed, with an error in a change of 0.41 eV, against a bar of 0.30 and 0.82 for predicting no change", "least_change_taken_as_resolved": "0.45 eV"}}}, "warnings": ["Nothing tests how far the two crystals would react in time, or whether this interface could be grown. Other faces, endings or oxygen contents can give very different values."], "substrate": {"formula": "TaB2", "space_group": "P6/mmm", "lattice_lengths_A": [3.082, 3.082, 3.31], "face": "(10-11)", "cells_in_the_ending": 1, "outer_planes_before_relaxing": "B, Ta at 0.3 Å, B at 0.7 Å, B at 2.1 Å", "on_the_relaxed_bare_face": "each element's outermost atom lies at a depth of 0.0 Å for B and 0.4 Å for Ta", "bare_work_function_eV": 4.5}, "film": {"formula": "LiZn", "space_group": "Fd-3m", "lattice_lengths_A": [6.076, 6.076, 6.076], "face": "(110)", "cells_in_the_ending": 1, "outer_planes_before_relaxing": "Li₂Zn₂, Li₂Zn₂ at 2.1 Å", "on_the_relaxed_bare_face": "each element's outermost atom lies at a depth of 0.0 Å for Li and 0.3 Å for Zn", "note": "The lattice lengths are the unstrained crystal's, and the bare levels the strained film's.", "bare_work_function_eV": 3.89}, "fit": "2 cells of LiZn(110) on 4 of TaB₂(10-11), with [001] along [1-210], in 52.4 Å² and 120 atoms; the film is strained by +1.4% and −1.0% in the plane and −0.6% along its normal", "values": {"work_of_separation_J_per_m2": 2.28, "shortest_distance_across_A": 2.28, "contact_potential_eV": -0.61}, "standard_errors": {}, "definitions": {"work_of_separation_J_per_m2": "The energy to part the interface into two relaxed slabs, with the film still strained.", "shortest_distance_across_A": "The shortest distance between an atom of the substrate and one of the film.", "contact_potential_eV": "The film's work function less the substrate's, on the bare faces that join."}, "search": ["the learned potential PET-MAD, with D3's dispersion, relaxed 32 placings, and has a work of separation of 2.71 J/m² for this one", "TaB₂ ends, before relaxing and in one cell of its face, in B, Ta at 0.3 Å, B at 0.7 Å, B at 2.1 Å", "LiZn ends, before relaxing and in one cell of its face, in Li₂Zn₂, Li₂Zn₂ at 2.1 Å"], "other_endings": [], "bonding": "shortest distance across 2.28 Å (Li–B, the film's atom first); contacts within 1.17 times their covalent radii and 0.7 Å of both atoms' shortest: Li–B 11.4 per nm² at 2.28–2.41 Å, Zn–B 7.6 per nm² at 2.28–2.32 Å, Zn–Ta 7.6 per nm² at 2.74–2.85 Å, Li–Ta 7.6 per nm² at 2.79–2.86 Å", "structure": {"cell_A": [[-6.164, 0.0, 0.0], [0.0, -8.505, 0.0], [0.0, 0.0, 38.4]], "symbols": "B Ta B B Ta B B Ta B B Ta B B Ta B B Ta B B Ta B B Ta B B Ta B B Ta B B Ta B B Ta B B Ta B B Ta B B Ta B B Ta B B Ta B B Ta B B Ta B B Ta B B Ta B B Ta B B Ta B B Ta B Li Li Zn Zn Li Li Zn Zn Li Li Zn Zn Li Li Zn Zn Li Li Zn Zn Li Li Zn Zn Li Li Zn Zn Li Li Zn Zn Li Li Zn Zn Li Li Zn Zn Li Li Zn Zn Li Li Zn Zn", "substrate_atoms": 72, "positions_from_the_learned_potential_A": [[-4.62, -2.41, 7.41], [-3.08, -4.19, 7.81], [-3.08, -1.76, 7.68], [-3.08, -0.67, 9.45], [-4.62, -2.48, 9.8], [-4.62, -0.07, 10.13], [-3.08, -3.18, 11.52], [-3.08, -0.77, 11.86], [-4.62, -2.62, 12.21], [-4.62, -1.5, 13.59], [-3.08, -3.35, 13.93], [-3.08, -0.95, 14.29], [-4.63, -4.07, 15.67], [-4.63, -1.66, 16.0], [-3.08, -3.48, 16.36], [-3.1, -2.37, 17.83], [-4.62, -4.19, 18.0], [-4.64, -1.76, 18.37], [-1.54, -2.41, 7.41], [-6.16, -4.19, 7.81], [-6.16, -1.76, 7.68], [-6.16, -0.67, 9.45], [-1.54, -2.48, 9.8], [-1.54, -0.07, 10.13], [-6.16, -3.18, 11.52], [-6.16, -0.77, 11.86], [-1.54, -2.62, 12.21], [-1.54, -1.5, 13.59], [-0.0, -3.35, 13.93], [-0.0, -0.95, 14.29], [-1.54, -4.07, 15.67], [-1.54, -1.66, 16.02], [-0.01, -3.48, 16.36], [-0.02, -2.36, 17.87], [-1.53, -4.19, 18.02], [-1.58, -1.78, 18.46], [-3.08, -6.67, 7.41], [-1.54, -8.45, 7.81], [-1.54, -6.01, 7.68], [-1.54, -4.92, 9.45], [-3.08, -6.73, 9.8], [-3.08, -4.33, 10.13], [-1.54, -7.43, 11.52], [-1.54, -5.02, 11.86], [-3.08, -6.87, 12.21], [-3.08, -5.76, 13.59], [-1.54, -7.6, 13.93], [-1.54, -5.2, 14.29], [-3.08, -8.32, 15.67], [-3.08, -5.91, 16.01], [-1.54, -7.73, 16.36], [-1.52, -6.62, 17.83], [-3.09, -8.44, 18.0], [-3.06, -6.03, 18.4], [-6.16, -6.67, 7.41], [-4.62, -8.45, 7.81], [-4.62, -6.01, 7.68], [-4.62, -4.92, 9.45], [-6.16, -6.73, 9.8], [-6.16, -4.33, 10.13], [-4.62, -7.43, 11.52], [-4.62, -5.02, 11.86], [-6.16, -6.87, 12.21], [-0.0, -5.76, 13.59], [-4.62, -7.61, 13.93], [-4.62, -5.2, 14.29], [-0.0, -8.32, 15.67], [-6.16, -5.91, 16.02], [-4.62, -7.73, 16.35], [-4.6, -6.62, 17.85], [-0.01, -8.44, 18.01], [-6.13, -6.03, 18.44], [-2.42, -2.89, 30.99], [-0.62, -5.02, 30.99], [-3.95, -5.02, 30.72], [-5.25, -2.89, 30.72], [-5.44, -5.02, 28.66], [-3.75, -2.89, 28.66], [-0.78, -2.89, 28.84], [-2.25, -5.02, 28.83], [-2.25, -2.89, 26.65], [-0.78, -5.02, 26.65], [-3.8, -5.02, 26.68], [-5.39, -2.89, 26.68], [-5.4, -5.02, 24.59], [-3.82, -2.9, 24.56], [-0.73, -2.9, 24.53], [-2.31, -5.02, 24.58], [-2.24, -2.88, 22.37], [-0.85, -5.06, 22.49], [-3.9, -5.01, 22.53], [-5.29, -2.88, 22.38], [-5.63, -4.89, 20.5], [-3.42, -2.64, 20.06], [-0.61, -2.76, 20.25], [-2.63, -5.0, 20.41], [-2.42, -7.14, 30.99], [-0.62, -0.77, 30.99], [-3.95, -0.77, 30.72], [-5.25, -7.14, 30.72], [-5.44, -0.77, 28.66], [-3.75, -7.15, 28.66], [-0.78, -7.15, 28.84], [-2.25, -0.77, 28.83], [-2.25, -7.14, 26.65], [-0.78, -0.76, 26.65], [-3.8, -0.76, 26.68], [-5.39, -7.14, 26.68], [-5.35, -0.76, 24.6], [-3.81, -7.15, 24.58], [-0.78, -7.15, 24.53], [-2.26, -0.77, 24.58], [-2.38, -7.14, 22.32], [-0.66, -0.78, 22.51], [-3.74, -0.79, 22.55], [-5.37, -7.13, 22.48], [-5.06, -0.76, 20.46], [-4.28, -6.95, 20.07], [-0.84, -6.99, 20.26], [-2.01, -0.62, 20.42]], "relaxed_positions_A": [[-4.62, -2.41, 7.41], [-3.08, -4.19, 7.81], [-3.08, -1.76, 7.68], [-3.08, -0.67, 9.45], [-4.62, -2.48, 9.8], [-4.62, -0.07, 10.13], [-3.08, -3.18, 11.52], [-3.08, -0.77, 11.86], [-4.62, -2.62, 12.21], [-4.62, -1.5, 13.59], [-3.08, -3.34, 13.93], [-3.08, -0.94, 14.29], [-4.63, -4.03, 15.7], [-4.63, -1.63, 15.99], [-3.08, -3.45, 16.36], [-3.1, -2.34, 17.85], [-4.62, -4.16, 17.99], [-4.64, -1.74, 18.38], [-1.54, -2.41, 7.41], [-6.16, -4.19, 7.81], [-6.16, -1.76, 7.68], [-6.16, -0.67, 9.45], [-1.54, -2.48, 9.8], [-1.54, -0.07, 10.13], [-6.16, -3.18, 11.52], [-6.16, -0.77, 11.86], [-1.54, -2.62, 12.21], [-1.54, -1.5, 13.59], [0.0, -3.34, 13.93], [-0.0, -0.94, 14.29], [-1.54, -4.03, 15.68], [-1.54, -1.64, 16.01], [-0.01, -3.45, 16.37], [-0.01, -2.33, 17.92], [-1.53, -4.15, 18.02], [-1.58, -1.76, 18.5], [-3.08, -6.67, 7.41], [-1.54, -8.45, 7.81], [-1.54, -6.01, 7.68], [-1.54, -4.92, 9.45], [-3.08, -6.73, 9.8], [-3.08, -4.33, 10.13], [-1.54, -7.43, 11.52], [-1.54, -5.02, 11.86], [-3.08, -6.87, 12.21], [-3.08, -5.76, 13.59], [-1.54, -7.59, 13.94], [-1.54, -5.19, 14.29], [-3.08, -8.29, 15.69], [-3.08, -5.89, 16.01], [-1.54, -7.71, 16.36], [-1.53, -6.59, 17.85], [-3.09, -8.42, 18.0], [-3.06, -6.0, 18.43], [-6.16, -6.67, 7.41], [-4.62, -8.45, 7.81], [-4.62, -6.01, 7.68], [-4.62, -4.92, 9.45], [-6.16, -6.73, 9.8], [-6.16, -4.33, 10.13], [-4.62, -7.43, 11.52], [-4.62, -5.02, 11.86], [-6.16, -6.87, 12.21], [0.0, -5.76, 13.59], [-4.62, -7.59, 13.93], [-4.62, -5.19, 14.3], [-0.0, -8.29, 15.69], [-6.16, -5.89, 16.02], [-4.62, -7.71, 16.36], [-4.6, -6.59, 17.9], [-0.01, -8.41, 18.0], [-6.14, -6.01, 18.48], [-2.42, -2.86, 31.11], [-0.62, -4.99, 31.11], [-3.95, -4.99, 30.84], [-5.25, -2.86, 30.84], [-5.44, -4.99, 28.78], [-3.75, -2.87, 28.78], [-0.78, -2.87, 28.96], [-2.25, -4.99, 28.95], [-2.25, -2.86, 26.77], [-0.78, -4.99, 26.77], [-3.8, -4.99, 26.8], [-5.4, -2.86, 26.8], [-5.38, -4.99, 24.68], [-3.84, -2.87, 24.65], [-0.74, -2.87, 24.64], [-2.3, -4.98, 24.67], [-2.29, -2.84, 22.53], [-0.83, -5.01, 22.57], [-3.86, -4.98, 22.57], [-5.33, -2.85, 22.45], [-5.57, -4.86, 20.52], [-3.44, -2.63, 20.11], [-0.78, -2.83, 20.39], [-2.52, -5.0, 20.44], [-2.42, -7.12, 31.11], [-0.62, -0.74, 31.11], [-3.95, -0.74, 30.84], [-5.25, -7.12, 30.84], [-5.44, -0.74, 28.78], [-3.75, -7.12, 28.78], [-0.78, -7.12, 28.96], [-2.25, -0.74, 28.95], [-2.25, -7.12, 26.77], [-0.78, -0.74, 26.77], [-3.8, -0.74, 26.8], [-5.4, -7.12, 26.8], [-5.36, -0.73, 24.68], [-3.79, -7.12, 24.68], [-0.77, -7.11, 24.64], [-2.27, -0.75, 24.66], [-2.34, -7.09, 22.41], [-0.69, -0.74, 22.59], [-3.76, -0.74, 22.58], [-5.36, -7.09, 22.59], [-5.18, -0.8, 20.49], [-4.17, -6.99, 20.18], [-0.72, -7.01, 20.39], [-2.03, -0.58, 20.43]], "largest_force_eV_per_A": 0.026}, "run_times": ["structure search with the learned potential PET-MAD and D3 (120 atoms): 132 s on 16 vCPUs (Intel Xeon).", "r²SCAN+rVV10 relaxation of a slab in our DFT code, 3 runs (48 to 120 atoms): 45 to 164 s each on 16 vCPUs (AMD EPYC, Intel Xeon).", "r²SCAN+rVV10 single point of a slab in our DFT code, 3 runs (48 to 120 atoms): 23 to 155 s each on 16 vCPUs (AMD EPYC, Intel Xeon)."]}